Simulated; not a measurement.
{"formula": "KCo(SO4)2", "space_group": "C2/m", "property": "orbital make-up of the electronic states", "method": {"name": "r²SCAN+U (U = 2.3 eV on Co), with Löwdin's projections of the states", "program": "our DFT code", "known_error": "In our tests on eleven compounds of Cr to Ni, VASP's U, which acts on other orbitals than our DFT code's, gave the d states 1 to 9 points more of the valence edge, in one made the lowest empty state another band's, and moved the d states' centre up by up to 0.4 eV and the anion's p down by up to 0.6 in the five where those were compared, while another choice of orbitals often changes a share by 10 to 60% of itself."}, "notes": ["Our DFT code projects the states on free atoms' orbitals, made orthogonal by Löwdin's method, and our own script averages over energy, so counts and shares are approximate.", "A shell's centre is the mean energy of the middle 80% of its filled states, over all its element's atoms, and its marks are the means around their 10% and 90% points. Its count includes its share of the bonds, so a formally empty shell has one too.", "What a shell has below the lowest energy that is counted, as in the 2s bands of N, O and F, is left out, so its count can be short.", "Energies are from the valence-band top, and states are counted down to −12 eV, or −17 for K 3p. A shell may have gaps between its marks, so its centre is a mean and needn't be a level. Weight in a distant band can pull a mark far out, and the centre too.", "The U lowers the filled states of the shell that it acts on and raises the empty ones, so these figures depend on its size.", "The shares of the highest filled and the lowest empty state are means over any states that are degenerate with them. Those within 0.3 eV can differ, since a flatter band nearby can outweigh that state.", "The rest of the states lies in shells that aren't named, such as most elements' outer s, or in no orbital, as between the atoms. Most metals' empty p shells aren't projected on, so their neighbours' counts and shares take in part of that weight.", "The remaining notes are on the crystal's structure and ground state.", "In our tests on oxides, the gap in r²SCAN with a U missed measured ones by 0.5 eV on average, and was about as often too wide as too narrow.", "r²SCAN+U can choose the wrong magnetic order, or give one to a crystal that really has none."], "caution": "The crystal's structure or ground state is in some doubt; see the notes after the results.", "values": {"filled_shells": {"K 3p": {"electrons_per_atom": 6.0, "centre_eV": -10.64, "lower_mark_eV": -10.7, "upper_mark_eV": -10.5}, "Co 3d": {"electrons_per_atom": 6.8, "centre_eV": -4.7, "lower_mark_eV": -7.6, "upper_mark_eV": -1.3}, "S 3p": {"electrons_per_atom": 1.2, "centre_eV": -6.1, "lower_mark_eV": -7.6, "upper_mark_eV": -3.1}, "O 2p": {"electrons_per_atom": 4.9, "centre_eV": -2.93, "lower_mark_eV": -7.3, "upper_mark_eV": -0.4}}, "shares_within_0.3_eV_of_the_valence_band_top_percent": {"O 2p": 95, "Co 3d": 4, "the rest": 1}, "shares_within_0.3_eV_of_the_conduction_band_bottom_percent": {"Co 3d": 73, "O 2p": 25, "S 3p": 1, "the rest": 1}, "shares_of_the_highest_filled_state_percent": {"O 2p": 95, "Co 3d": 4, "the rest": 1}, "shares_of_the_lowest_empty_state_percent": {"Co 3d": 80, "O 2p": 18, "S 3p": 1, "the rest": 1}}, "structure": {"cell": {"a": 8.068, "b": 5.18, "c": 7.793, "beta": 95.68}, "sites": [["K", "2a", 0, 0, 0], ["Co", "2c", 0, 0, 0.5], ["S", "4i", 0.3739, 0, 0.6974], ["O", "4i", 0.2437, 0, 0.5501], ["O", "4i", 0.3119, 0, 0.8654], ["O", "8j", 0.0187, 0.2672, 0.3186]], "relaxed_in": "r²SCAN+U (U = 2.3 eV on Co)", "starting_structure": "a calculated one, made by putting other elements into a structure from the Materials Project or the Crystallography Open Database and relaxing it with the learned potential PET-OMat"}, "ground_state": {"method": "r²SCAN+U", "program": "our DFT code", "energy_above_hull_meV_per_atom": 0, "magnetic_order": "antiferromagnetic", "kind_of_order_is_decided_in_this_method": false}, "notes_on_the_results": {"notes": ["The highest energy at which K 3p holds most of the states is −10.59 eV, and the next band begins 0.35 eV above that.", "The remaining notes are on the crystal's structure and ground state.", "In its magnetic order, a distortion shifts atoms by up to 0.01 Å, which is averaged out in the structure that is given.", "The electrons with a U may settle in several states, and this is the lowest that a search found in this cell."]}, "run_times": {"this_property": ["Our DFT code, r²SCAN+U single point with density of states (24 atoms, 96 k-points, 588-point k-mesh for the density of states, spin-polarised): 1.8 min on 16 vCPUs (Intel Xeon)."]}}